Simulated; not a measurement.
{"formula": "LiCrGe2O6", "space_group": "P2_1/c", "property": "relaxed structure and ground state", "method": {"name": "PBE", "program": "dft", "in_general": "The crystal is relaxed with density functional theory in a plane-wave PAW code, using PBE, a GGA functional, with spin. DFT starts from a learned potential's guess (PET-MAD or PET-OMat) where that lies near the starting structure, and from the starting structure too where the guess goes far. A few collinear magnetic orders are tried wherever a moment survives, and the relaxation keeps the starting symmetry unless such an order lowers it. All this is at 0 K, for perfectly ordered crystals, without zero-point energy, spin–orbit coupling, a Hubbard U or long-range dispersion forces."}, "values": {"volume_Å3_per_atom": 11.21, "density_g_per_cm3": 4.45, "formation_energy_eV_per_atom": -1.79, "band_gap_eV": 1.85, "least_direct_gap_eV": 1.85, "magnetic_order": "antiferromagnetic", "net_spin_moment_μB_per_formula_unit": 0.0, "largest_atomic_spin_moment_μB": 2.31}, "structure": {"cell": {"a": 9.673, "b": 8.808, "c": 5.402, "beta": 102.95}, "sites": [["Li", "4e", 0.2448, 0.0098, 0.464], ["Cr", "4e", 0.2488, 0.6591, 0.4607], ["Ge", "4e", 0.0531, 0.1578, 0.8261], ["Ge", "4e", 0.4535, 0.1555, 0.2228], ["O", "4e", 0.1121, 0.1869, 0.1608], ["O", "4e", 0.1338, 0.5061, 0.2453], ["O", "4e", 0.1376, 0.6667, 0.7418], ["O", "4e", 0.3568, 0.666, 0.1842], ["O", "4e", 0.3824, 0.2059, 0.4903], ["O", "4e", 0.3856, 0.5272, 0.6679]], "relaxed_in": "PBE", "starting_structure": "a measured one from the Crystallography Open Database", "before_relaxation": {"space_group": "P2_1/c", "cell": {"a": 9.52, "b": 8.719, "c": 5.341, "beta": 103.15}, "sites": [["Li", "4e", 0.2429, 0.0141, 0.4639], ["Cr", "4e", 0.2487, 0.6599, 0.4614], ["Ge", "4e", 0.0542, 0.1584, 0.8246], ["Ge", "4e", 0.4532, 0.1556, 0.2266], ["O", "4e", 0.1129, 0.1891, 0.1577], ["O", "4e", 0.1308, 0.5072, 0.2447], ["O", "4e", 0.1359, 0.6679, 0.7409], ["O", "4e", 0.3573, 0.6675, 0.1841], ["O", "4e", 0.3824, 0.2094, 0.4903], ["O", "4e", 0.3858, 0.5259, 0.6688]]}}, "measured": ["Measured at 295 K: a = 9.520 Å, b = 8.719 Å, c = 5.341 Å and β = 103.15° (Redhammer et al., Acta Crystallographica C, 2008; COD 2016855). The relaxed volume is 3.9% larger. In the measured cell, the relaxed fractional coordinates put every atom within 0.05 Å of its measured place."], "notes_on_the_results": {"notes": ["Relaxed LiCrGe₂O₆: space group P2_1/c, 40 atoms in the primitive cell, 11.21 Å³ per atom, 4.45 g/cm³", "Neighbours: Li has 6 O at 2.05 to 2.41 Å [LiO₆ octahedron, uneven bonds, angles 73 to 115°]. Cr has 6 O at 1.92 to 2.09 Å [CrO₆ octahedron, angles 80 to 99°]. Ge1 and Ge2 have 4 O at 1.74 to 1.80 Å [GeO₄ tetrahedron, angles 100 to 119°]. O1 and O5 have 2 Ge at 1.78 to 1.79 Å (123 to 126° apart) and 1 Li at 2.17 to 2.41 Å. O2 has 1 Ge at 1.74 Å, 1 Cr at 1.96 Å and 1 Li at 2.05 Å. O3 and O4 have 1 Ge at 1.79 to 1.80 Å, 2 Cr at 2.01 to 2.09 Å and 1 Li at 2.09 to 2.10 Å. O6 has 1 Ge at 1.74 Å, 1 Cr at 1.92 Å (Ge–O–Cr 148°) and 1 Li at 2.34 Å. The shortest Li–Ge distance is 2.93 Å, Li–Cr 3.06 Å, Cr–Cr 3.14 Å, Ge–Ge 3.15 Å and Cr–Ge 3.25 Å.", "Formation energy: −1.790 eV per atom, from bcc Li (space group Im-3m), antiferromagnetic bcc Cr (space group Im-3m), Ge (space group Fd-3m) and O₂ molecules.", "Magnetism: antiferromagnetic, with no net moment. Spins are opposed in all of the Cr–Cr pairs at 3.14 Å. The spins form alternating (1 0 −1) layers, 2.6 Å apart. The moments within atomic spheres, whose radii are about 0.4 of each atom's shortest bond and so grow with it, are Cr ±2.31 μB.", "This is the lowest state found from 14 collinear starts. On the structure relaxed from parallel spins, rougher runs with fewer k-points give the states these energies in meV per Cr, by the share of Cr–Cr pairs that are opposed: this order (all at 3.15 Å, all at 5.53 Å and all at 5.65 Å), −1.2; half at 3.15 Å, none at 5.53 Å and all at 5.65 Å, −0.9; all at 3.15 Å, none at 5.53 Å and all at 5.65 Å, −0.9; half at 3.15 Å, all at 5.53 Å and all at 5.65 Å, −0.8; parallel, 0. With each relaxed and with the full k-points, this state lies 2.4 meV per Cr below parallel spins. The list leaves out further states, from −0.6 up.", "Band gap (PBE): 1.85 eV, direct, at Γ. The valence bands are as high at the zone-boundary point k = (0.5, 0, −0.5), to within 0.01 eV. Here k is in the reciprocal axes of the conventional cell."]}, "run_times": {"this_calculation": ["PBE single point, 7 runs (40 atoms): from 19 s (16 k-points, light settings) to 38 s (16 k-points, spin-polarised, light settings) on 4 vCPUs (Intel Xeon), summing to 3.3 min.", "PBE single point, 13 runs (spin-polarised): from 9 s (80 atoms, 8 k-points, light settings) to 50 s (40 atoms, 90 k-points) on 16 vCPUs, summing to 4.8 min.", "PBE relaxation, 3 runs (40 atoms, spin-polarised): from 19 s (24 k-points, 6 steps) to 3.3 min (90 k-points, 5 steps) on 16 vCPUs, summing to 4.3 min.", "PBE single point with band energies, 2 runs (40 atoms, 90 k-points, spin-polarised): 90 s (bands at 31 k-points) and 2.2 min (bands at 66 k-points) on 16 vCPUs (Intel Xeon).", "Together these used 3.6 vCPU-hours."]}}